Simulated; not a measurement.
{"formula": "Na2Mn3PuS6", "space_group": "C2/m", "property": "relaxed structure and formation energy", "method": {"name": "r²SCAN", "program": "dft", "known_error": "On compounds of Pa to Cm in our tests, with or without rVV10, it missed over 50 measured formation enthalpies by 0.07 to 0.08 eV per atom and 147 volumes by 2.2% on average."}, "notes": ["A learned potential took the relaxation's first steps, and DFT finished it. No distortion of lower symmetry was looked for, except any that an order of spins or orbitals brings, so the crystal may be unstable against one.", "The values with spin–orbit coupling rest on a further run, with no atom moved and the spins started along c. All the others leave it out. With Pa to Cm we haven't tested the coupling's effect on the formation energy against measurement, and it can differ much between functionals and between programs.", "The hull is built from a list of measured and predicted phases of these elements, in the same method. Most of those were relaxed by a learned potential and then loosely by DFT, which in a few left the potential's cell as it was.", "In our tests the cohesive energies of 22 transition metals missed by 0.4 eV per atom on average, and a compound carries its elements' errors in proportion.", "In our tests the cohesive energies of Th to Cm missed by up to 1 eV per atom.", "The density takes Pu's mass number as 244.", "A label such as Mn1 counts that element's sites, in the structure's order.", "Our list of phases has no other structure of this formula, so none was compared.", "A partly filled 5f shell has several states in r²SCAN, and a calculation can end in one that is up to 0.1 eV per atom above the lowest, with another gap and another ranking of the magnetic orders.", "The moments on plutonium are the spins alone, without the orbital moment, which opposes the spin and is usually as large or larger. The real moments on plutonium, and their order, may be quite different, or they may vanish. With five 5f electrons plutonium's real moment is about 1 μB at most, and with six it is zero, so a larger spin here doesn't mean a larger real moment.", "Plutonium has no stable isotope, so this crystal is radioactive.", "Its two gaps alone don't show whether spin–orbit coupling has inverted the bands.", "r²SCAN can choose the wrong magnetic order, or give one to a crystal that really has none."], "structure": {"cell": {"a": 6.55, "b": 11.4, "c": 6.61, "beta": 109.27}, "sites": [["Na", "4g", 0, 0.168, 0], ["Mn", "2c", 0, 0, 0.5], ["Mn", "4h", 0, 0.3357, 0.5], ["Pu", "2b", 0, 0.5, 0], ["S", "4i", 0.2646, 0, 0.2679], ["S", "8j", 0.2483, 0.1618, 0.7226]], "relaxed_in": "r²SCAN", "before_relaxation": {"source": "a calculated one from the Alexandria database", "space_group": "C2/m", "cell": {"a": 6.544, "b": 11.405, "c": 6.625, "beta": 109.29}, "sites": [["Na", "4g", 0, 0.1686, 0], ["Mn", "2c", 0, 0, 0.5], ["Mn", "4h", 0, 0.3376, 0.5], ["Pu", "2b", 0, 0.5, 0], ["S", "4i", 0.2635, 0, 0.2709], ["S", "8j", 0.2463, 0.162, 0.7173]]}}, "values": {"formation_energy_eV_per_atom": -1.379, "energy_above_hull_meV_per_atom": 29, "cohesive_energy_eV_per_atom": 4.11, "band_gap_eV": 0.22, "gap_is_direct": false, "least_direct_gap_eV": 0.31, "density_g_per_cm3": 4.61, "volume_Å3_per_atom": 19.41, "magnetic_order": "antiferromagnetic", "kind_of_order_is_decided_in_this_method": true, "net_moment_μB_per_formula_unit": 0.0, "formation_energy_with_spin_orbit_eV_per_atom": -1.383, "band_gap_with_spin_orbit_eV": 0.34, "dimensions_of_bonding": 3, "is_polar": false, "nearest_neighbours_Å": {"Mn–S": 2.55, "Pu–S": 2.7, "Na–S": 2.79}, "neighbours": {"Na": "6 S (2 at 2.79, 2 at 2.80 and 2 at 2.83 Å) [NaS₆ octahedron, angles 86 to 96°]", "Mn1": "6 S (4 at 2.58 and 2 at 2.67 Å) [MnS₆ octahedron, angles 85 to 95°]", "Mn2": "6 S (2 at 2.55, 2 at 2.58 and 2 at 2.68 Å) [MnS₆ octahedron, angles 84 to 95°]", "Pu": "6 S (2 at 2.70 and 4 at 2.74 Å) [PuS₆ octahedron, angles 85 to 95°]", "S1": "3 Mn (2 at 2.58 and 1 at 2.67 Å), 1 Pu at 2.70 Å and 2 Na at 2.79 Å", "S2": "3 Mn (1 at 2.55, 1 at 2.58 and 1 at 2.68 Å), 1 Pu at 2.74 Å and 2 Na at 2.80 and 2.83 Å"}, "shortest_distances_of_other_pairs_Å": {"Mn–Mn": 3.75, "Na–Na": 3.77, "Na–Pu": 3.78, "Mn–Pu": 3.8, "Na–Mn": 3.81}, "lowest_mixture_of_other_formulas": [{"formula": "MnS", "space_group": "F-43m", "share_of_atoms": 0.5, "formation_energy_eV_per_atom": -1.12, "structure_is_from": "the Materials Project"}, {"formula": "Na2PuS3", "space_group": "C2/m", "share_of_atoms": 0.5, "formation_energy_eV_per_atom": -1.695, "structure_is_by_analogy": true}], "energy_above_that_mixture_meV_per_atom": 29}, "notes_on_the_results": {"notes": ["Through its 6 S, Na shares edges with 3 Na, 6 Mn and 3 Pu, and corners with 6 Mn. Through its 6 S, each Mn shares edges with 4 Na, 6 Mn and 2 Pu, and corners with 4 Na and 2 Pu. Through its 6 S, Pu shares edges with 6 Na and 6 Mn, and corners with 6 Mn.", "The formation energy is relative to bcc Na, antiferromagnetic δ-Mn (lower in r²SCAN than its usual form), distorted δ-Pu (not its usual form, antiferromagnetic in r²SCAN, unlike the real metal) and orthorhombic S₈.", "The MnS in the mixture lies 45 meV per atom below its usual form, which is in space group Fm-3m (COD 9008675).", "Its gap is called direct or indirect in the zone of the magnetic cell, which is twice as large as the crystal's primitive cell and folds its bands. r²SCAN puts the filled 5f levels of plutonium too high and the empty ones too low, so the real gap may be much wider than r²SCAN's."]}, "run_times": {"relaxation_and_ground_state": ["The learned potential PET-OMat, first guess at the structure, which DFT may not use (12 atoms): 7 s on 4 vCPUs (Intel Xeon).", "r²SCAN single point, 4 runs (12 atoms, spin-polarised): from 70 s to 97 s (both of those: 96 k-points, light settings) on 4 vCPUs (Intel Xeon), summing to 5.1 min.", "r²SCAN single point, 22 runs (spin-polarised): from 11 s (12 atoms, 100 k-points, light settings) to 3.6 min (24 atoms, 96 k-points) on 16 vCPUs, summing to 26 min.", "r²SCAN relaxation, 2 runs (spin-polarised): 3.7 min (12 atoms, 192 k-points, 7 steps) and 7.0 min (24 atoms, 48 k-points, 6 steps) on 16 vCPUs.", "r²SCAN single point with band energies, 4 runs (24 atoms, spin-polarised): from 2.2 min (32 k-points, bands at 15 k-points) to 5.5 min (96 k-points, bands at 134 k-points) on 16 vCPUs (Intel Xeon), summing to 17 min.", "r²SCAN+SOC single point with band energies, 2 runs (24 atoms, 32 k-points): 5.8 min (bands at 15 k-points) and 2.1 h (with a search for the band edges over many further k-points) on 16 vCPUs (Intel Xeon).", "Together these used 50 vCPU-hours."]}}